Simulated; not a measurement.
{"formula": "OsO4", "space_group": "I-42m", "property": "effective masses", "method": {"name": "r²SCAN+rVV10 without spin–orbit coupling or phonons, as the bare bands' conductivity masses, averaged over each edge's carriers at 300 K", "program": "The DFT code and BoltzTraP2 26.3.1"}, "notes": ["A carrier's mass is the harmonic mean over directions.", "The distance to the next band is the least at one k-point, among the states within 0.1 eV of the edge.", "Coordinates of k are in the reciprocal axes of the conventional cell.", "The remaining notes are on the crystal's structure and ground state.", "In a crystal of molecules, the gap in r²SCAN+rVV10 was typically 35 to 45% narrower than by G₀W₀ in our tests."], "caution": "Some of these results are doubtful; see the notes after them.", "structure": {"cell": {"a": 4.34, "c": 7.984}, "sites": [["Os", "2a", 0, 0, 0], ["O", "8i", 0.2267, 0.2267, 0.1219]], "relaxed_in": "r²SCAN+rVV10", "starting_structure": "a calculated one from the Materials Project"}, "values": {"electron_mass_mₑ": 2.1, "electron_masses_by_direction_mₑ": {"in the ab plane": 2.4, "along c": 1.6}, "electron_density_of_states_mass_mₑ": 2.1, "effective_density_of_conduction_states_at_300_K_per_cm3": 7.7e+19, "conduction_bottom_at": "zone-boundary point k = (0, 0, 1)", "distance_to_the_next_conduction_band_eV": 0.01, "hole_mass_mₑ": 6.8, "hole_masses_by_direction_mₑ": {"in the ab plane": 5.3, "along c": 16}, "hole_density_of_states_mass_mₑ": 13, "effective_density_of_valence_states_at_300_K_per_cm3": 1.1e+21, "valence_top_at": "zone-boundary point k = (0.5, 0.5, 0)", "distance_to_the_next_valence_band_eV": 0.0}, "ground_state": {"method": "r²SCAN+rVV10", "program": "dft", "energy_above_hull_meV_per_atom": 6, "magnetic_order": "none"}, "notes_on_the_results": {"notes": ["The remaining notes are on the crystal's structure and ground state.", "The crystal's relaxation began in space group C2 with 5 atoms in the primitive cell, and ended within 0.03 Å of the higher symmetry of space group I-42m.", "The crystal lies 6 meV per atom above another structure of this formula, one from the Materials Project in space group C2/c."], "on_the_method": {"known_error": "We have no test on crystals of molecules or on bands as narrow as its holes', whose masses depend strongly on the functional, and whose real carriers often hop as small polarons."}}, "run_times": {"this_property": ["r²SCAN+rVV10 single point with band energies, 6 runs (5 atoms, 128 k-points): from 4 s (bands at 3 k-points) to 14 s (bands at 320 k-points) on 4 vCPUs (AMD EPYC), summing to 58 s.", "BoltzTraP2, band interpolation and Boltzmann transport (5 atoms, 8 bands, 449 irreducible k-points): 44 s on 4 vCPUs (AMD EPYC).", "Together these used 6.8 vCPU-minutes."]}}